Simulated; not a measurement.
{"formula": "InGa3", "space_group": "Fm-3m", "property": "Bader charges", "method": {"name": "r²SCAN, with Bader's analysis of the density", "program": "our DFT code", "known_error": "In our tests on over 100 crystals, our DFT code's and VASP's mean charges of an element differed by 0.01 e in the median, and by about 0.3 e at most, in perchlorates, where our DFT code's match a calculation with all the electrons."}, "notes": ["A Bader charge is not an oxidation state: in a salt it's usually smaller, and in an alloy it also counts how the atoms share the space.", "Our own script averages the atoms' charges, and gives any maximum of the density on a bond between two like atoms of a non-metal or metalloid to those atoms.", "Electrons between the atoms, as in an electride, count as an atom's unless the density has a maximum there."], "structure": {"cell": {"a": 6.88}, "sites": [["In", "4a", 0, 0, 0], ["Ga", "4b", 0.5, 0.5, 0.5], ["Ga", "8c", 0.25, 0.25, 0.25]], "relaxed_in": "r²SCAN", "starting_structure": "a calculated one from the Alexandria database"}, "values": {"mean_charges_e": {"In": 0.16, "Ga": -0.05}, "mean_basin_volumes_Å3": {"In": 22.0, "Ga": 19.8}}, "ground_state": {"method": "r²SCAN", "program": "our DFT code", "energy_above_hull_meV_per_atom": 166, "magnetic_order": "none"}, "notes_on_the_results": {"notes": ["The remaining notes are on the crystal's structure and ground state.", "Another structure of this formula, one from Alexandria in space group Cmcm, lies 90 meV per atom below the crystal."]}, "run_times": {"this_property": ["Our DFT code, r²SCAN single point with Bader charges (4 atoms, 14×14×14 k-mesh): 13 s on 4 vCPUs (Intel Xeon)."]}}